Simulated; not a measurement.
{"formula": "Ca2SnS3", "space_group": "Immm", "property": "phonon spectrum", "method": {"name": "harmonic phonons by finite displacements in r²SCAN", "program": "Our DFT code for the forces and phonopy 4.13 for the interpolation, with our own scripts for the force constants and sums", "known_error": "In our tests of r²SCAN, 11 of 136 crystals with a measured structure had an imaginary mode, and in 7 crystals whose lowest mode was at 20i to 73i cm⁻¹, VASP's lay within 9 cm⁻¹ of it."}, "notes": ["The force constants are from frozen waves at 12 distinct wavevectors, on a superlattice that is at least 14 Å across.", "The LO–TO splitting is from Born charges and ε∞ found by perturbation theory in our DFT code with r²SCAN.", "The optical frequencies at Γ are without the shift of the longitudinal modes.", "The zone's boundary is listed only where a wave doubles the cell.", "The dispersion's lines are in the reciprocal axes of the conventional cell, and run from Γ up to the wave that doubles the primitive cell. A point with * is interpolated, which is least sure for the lowest branches, and can make a real mode imaginary. At ζ = 0 the longitudinal modes have their shift for that direction.", "A negative frequency is an imaginary one.", "Wavevectors q are in the reciprocal axes of the conventional cell.", "The values leave out spin–orbit coupling.", "The remaining notes are on the crystal's structure and ground state.", "The gap in r²SCAN is typically 20 to 30% too narrow, by our tests."], "caution": "Some of these results are doubtful; see the notes after them.", "structure": {"cell": {"a": 4.057, "b": 5.744, "c": 12.265}, "sites": [["Ca", "4i", 0, 0, 0.3345], ["Sn", "2a", 0, 0, 0], ["S", "2d", 0.5, 0, 0.5], ["S", "4j", 0.5, 0, 0.1721]], "relaxed_in": "r²SCAN", "starting_structure": "a calculated one from the Alexandria database"}, "values": {"has_imaginary_modes": true, "most_imaginary_frequency_cm-1": -88, "most_imaginary_at": "q = (1/2, 0, 1/2)", "highest_frequency_cm-1": 320, "optical_frequencies_at_gamma_cm-1": [-87, 47, 111, 125, 151, 153, 165, 198, 208, 212, 215, 216, 230, 235, 239], "highest_longitudinal_frequency_at_gamma_cm-1": 320, "frequencies_at_zone_boundary_cm-1": {"q = (1/2, 0, 1/2)": [-88, 19, 72, 90, 115, 118, 120, 145, 161, 176, 195, 205, 220, 222, 223, 225, 242, 250], "q = (0, 0, 1)": [-84, 32, 65, 79, 85, 104, 116, 136, 159, 161, 167, 196, 214, 214, 216, 231, 280, 302], "q = (1/2, 1/2, 0)": [36, 92, 99, 139, 142, 152, 156, 181, 189, 189, 192, 203, 209, 224, 234, 235, 239, 251], "q = (0, 1/2, 1/2)": [46, 74, 101, 102, 108, 115, 142, 180, 180, 188, 193, 195, 215, 222, 238, 248, 262, 274]}, "dispersion_cm-1": {"(ζ, 0, 0)": {"ζ = 0": [-87, 0, 0, 0, 90, 111, 125, 151, 153, 176, 198, 208, 212, 216, 230, 235, 239, 316], "ζ = 1/4*": [-15, 54, 76, 83, 104, 124, 134, 139, 152, 173, 186, 201, 216, 219, 222, 228, 228, 313], "ζ = 1/2": [-88, 26, 72, 95, 115, 120, 125, 134, 169, 176, 196, 201, 211, 220, 222, 233, 237, 255], "ζ = 3/4*": [39, 68, 68, 87, 91, 94, 118, 144, 147, 165, 198, 211, 221, 222, 229, 237, 249, 255], "ζ = 1": [-84, 32, 65, 79, 85, 104, 116, 136, 159, 161, 167, 196, 214, 214, 216, 231, 280, 302]}, "(0, ζ, 0)": {"ζ = 0": [0, 0, 0, 47, 110, 125, 131, 151, 153, 165, 198, 208, 212, 215, 230, 235, 239, 285], "ζ = 1/4*": [35, 38, 57, 82, 109, 123, 147, 164, 169, 182, 191, 211, 212, 215, 224, 246, 248, 280], "ζ = 1/2": [46, 66, 81, 98, 108, 137, 164, 164, 172, 194, 196, 210, 213, 213, 214, 255, 268, 272], "ζ = 3/4*": [39, 77, 78, 99, 104, 123, 135, 148, 166, 168, 185, 192, 210, 213, 215, 222, 284, 292], "ζ = 1": [-84, 32, 65, 79, 85, 104, 116, 136, 159, 161, 167, 196, 214, 214, 216, 231, 280, 302]}, "(0, 0, ζ)": {"ζ = 0": [-87, 0, 0, 0, 47, 111, 145, 151, 153, 165, 208, 212, 215, 216, 224, 230, 239, 320], "ζ = 1/4*": [-87, 18, 23, 38, 55, 108, 138, 139, 154, 177, 198, 204, 216, 220, 230, 231, 240, 318], "ζ = 1/2": [-86, 31, 37, 71, 78, 100, 122, 125, 156, 184, 187, 196, 215, 221, 222, 231, 257, 314], "ζ = 3/4*": [-85, 32, 54, 87, 88, 102, 110, 125, 158, 170, 175, 205, 206, 214, 220, 231, 272, 307], "ζ = 1": [-84, 32, 65, 79, 85, 104, 116, 136, 159, 161, 167, 196, 214, 214, 216, 231, 280, 302]}}, "density_of_states": {"bin_width_cm-1": 20, "percent_of_modes": [0, 2, 4, 6, 8, 7, 7, 8, 9, 11, 14, 13, 5, 3, 2, 1], "percent_imaginary": 0.6}, "mean_frequency_cm-1": null, "zero_point_energy_meV_per_atom": null, "vibrational_entropy_J_per_K_mol_atoms": null, "isochoric_heat_capacity_J_per_K_mol_atoms": null}, "ground_state": {"method": "r²SCAN", "program": "our DFT code", "energy_above_hull_meV_per_atom": 54, "magnetic_order": "none"}, "notes_on_the_results": {"notes": ["There are imaginary modes at 5 of the 12 wavevectors that were calculated. The lowest calculated mode is 88i cm⁻¹ at q = (1/2, 0, 1/2). It has 81% of its kinetic energy on S and 19% on Sn, and moves the atoms mostly along b. S moves furthest. So the crystal would distort at 0 K, unless zero-point motion prevents it. Heat can make such a structure stable, which harmonic phonons can't show.", "The sums over the modes don't count as values, since they need every mode to be real. With every imaginary mode, which is 0.6% of all, taken as a real one of the same size, the sums over the zone give a mean frequency of 167 cm⁻¹, a zero-point energy of 31.0 meV per atom, and at 298 K an entropy of 33.8 and a heat capacity of 23.5 J/(K·mol of atoms)."]}, "run_times": {"this_property": ["Our DFT code, r²SCAN single point, 9 runs (6 atoms, 256 k-points): 10 to 25 s each on 4 vCPUs (AMD EPYC), summing to 3.0 min.", "Our DFT code, r²SCAN single point, 56 runs: from 7 s (12 atoms, 128 k-points) to 31 s (24 atoms, 64 k-points) on 16 vCPUs (AMD EPYC), summing to 18 min.", "Our DFT code, r²SCAN DFPT permittivity and Born charges with their ground state (6 atoms, 120 k-points, 540-point k-mesh for the density and further k-points of its own for the field's response): 35 s on 16 vCPUs (AMD EPYC).", "phonopy, phonon spectrum and thermal properties from given force constants (6 atoms): 2 s on 4 vCPUs (AMD EPYC).", "phonopy, phonon density of states from given force constants (6 atoms): 2 s on 4 vCPUs (AMD EPYC).", "phonopy, phonon dispersion from given force constants (6 atoms): 1 s on 4 vCPUs (AMD EPYC).", "Together these used 5.2 vCPU-hours."]}}